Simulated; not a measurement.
{"formula": "LiGd(CO3)2", "space_group": "C2/c", "property": "Mössbauer parameters", "of": {"nucleus": "155Gd"}, "method": {"name": "r²SCAN", "program": "dft", "known_error": "In our tests its isomer shifts missed 17 measured ones by 0.02 mm/s on average, of a range of 0.7."}, "notes": ["The parameters are for atoms at rest. Velocities are for the γ ray of 86.5 keV. The coupling is eQVzz, for the ground level's tabulated quadrupole moment Q of +1270 mb (Stone, IAEA, INDC(NDS)-0833, 2021).", "The isomer shift is against a source in SmPd₃, from the density at the nucleus by a straight line that is fitted to the measured shifts of 17 sites. Thirteen of those sites are in closely related silicides, and none is in an oxide. In our tests on three metals, Vzz was 0.4 to 1.6 times the measured one.", "Spin–orbit coupling is left out, which can move the gradients at and beside Gd. In our tests it moved some heavy elements' by next to nothing, and Bi's in Bi₂Se₃ by over half.", "The gradients are those of the magnetic state, whose order, uneven filling of the orbitals or slight distortion can give a site a gradient or an asymmetry that the structure's symmetry forbids.", "Where the asymmetry is near 1, the signs and Vzz's axis say little.", "The remaining notes are on the crystal's structure and ground state.", "The gap in r²SCAN is typically 20 to 30% too narrow, by our tests.", "r²SCAN can choose the wrong magnetic order, or give one to a crystal that really has none."], "caution": "The crystal's structure or ground state is in some doubt; see the notes after the results.", "structure": {"cell": {"a": 9.823, "b": 7.668, "c": 6.73, "beta": 124.21}, "sites": [["Li", "4e", 0, 0.2463, 0.25], ["Gd", "4e", 0, 0.8049, 0.25], ["C", "8f", 0.2297, 0.4476, 0.6298], ["O", "8f", 0.1192, 0.3317, 0.5616], ["O", "8f", 0.1196, 0.0779, 0.1908], ["O", "8f", 0.2004, 0.4067, 0.0203]], "relaxed_in": "r²SCAN", "starting_structure": "a guess, made by putting other elements into another crystal's structure, and relaxing or resizing it with learned potentials"}, "values": {"sites": {"Gd": {"isomer_shift_mm_per_s": 0.65, "quadrupole_coupling_mm_per_s": 3.37, "Vzz_1e21_V_per_m2": 7.65, "asymmetry": 0.9, "Vzz_axis": "at 60° to its shortest bond (to O)"}}}, "ground_state": {"method": "r²SCAN", "program": "dft", "energy_above_hull_meV_per_atom": 0, "magnetic_order": "ferromagnetic", "kind_of_order_is_decided_in_this_method": false}, "notes_on_the_results": {"notes": ["No hyperfine field is given, since in our tests at Eu and Gd its contact part was 3 to 8 times the whole measured field.", "The remaining notes are on the crystal's structure and ground state.", "The magnetic order is undecided, since the lowest states are too close to rank with confidence.", "The gap depends on the order: in r²SCAN and on the same k-points, another state, with opposed spins and no net moment, has a gap that is 0.10 eV wider."]}, "run_times": {"this_property": ["r²SCAN single point with electric field gradients (20 atoms, 192 k-points, spin-polarised): 43 s on 16 vCPUs (Intel Xeon)."]}}